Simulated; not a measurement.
{"formula": "La6AgTe8", "space_group": "R-3", "property": "orbital make-up of the electronic states", "method": {"name": "r²SCAN+rVV10, with Löwdin's projections of the states", "program": "our DFT code", "known_error": "In our tests on 61 crystals, our DFT code and VASP agreed within 0.05 eV on a centre and 1 point on a share nine times in ten, but another choice of orbitals often changes a share by 10 to 60% of itself, and typically moves a centre by 0.1 eV, or by 0.3 for an early metal's d and 0.7 for a metal's p."}, "notes": ["Our DFT code projects the states on free atoms' orbitals, made orthogonal by Löwdin's method, and our own script averages over energy, so counts and shares are approximate.", "A shell's centre is the mean energy of the middle 80% of its filled states, over all its element's atoms, and its marks are the means around their 10% and 90% points. Its count includes its share of the bonds, so a formally empty shell has one too.", "Energies are from the Fermi level, and states are counted down to −12 eV, or −17 for La 5d, Te 5s and Te 5p. A shell may have gaps between its marks, so its centre is a mean and needn't be a level. Weight in a distant band can pull a mark far out, and the centre too.", "Densities of states are of both spins, and are converged to about 5%, except beside narrow peaks and in dips. Those at the Fermi level are averaged over about 0.1 eV, so beside a steep edge they take in its tail.", "The rest of the states lies in shells that aren't named, such as most elements' outer s, or in no orbital, as between the atoms. Most metals' empty p shells aren't projected on, so their neighbours' counts and shares take in part of that weight.", "The d shell of La is wide enough to take in part of the neighbours' states, so its weight in the filled states and at the Fermi level can be too high.", "The f shell of La is empty in the free atom, so its count is mixed in from other states, and its weight in the filled states and at the Fermi level depends much on the projection.", "These states are calculated without spin–orbit coupling, which would split Te 5p."], "caution": "The crystal's structure or ground state is in some doubt; see the notes after the results.", "structure": {"cell": {"a": 9.496, "c": 19.273}, "sites": [["Ag", "3a", 0, 0, 0], ["La", "18f", 0.004, 0.3816, 0.9229], ["Te", "6c", 0, 0, 0.3328], ["Te", "18f", 0.0062, 0.2726, 0.0905]], "relaxed_in": "r²SCAN+rVV10", "starting_structure": "a calculated one from the Alexandria database"}, "values": {"filled_shells": {"Ag 4d": {"electrons_per_atom": 9.9, "centre_eV": -5.14, "lower_mark_eV": -5.5, "upper_mark_eV": -3.6}, "La 5d": {"electrons_per_atom": 2.1, "centre_eV": null, "lower_mark_eV": null, "upper_mark_eV": -0.2}, "La 4f": {"electrons_per_atom": 0.2, "centre_eV": -2.53, "lower_mark_eV": -5.0, "upper_mark_eV": -0.3}, "Te 5s": {"electrons_per_atom": 1.6, "centre_eV": -11.85, "lower_mark_eV": -12.2, "upper_mark_eV": -11.3}, "Te 5p": {"electrons_per_atom": 4.5, "centre_eV": -3.49, "lower_mark_eV": -5.0, "upper_mark_eV": -2.2}}, "states_at_the_fermi_level_per_eV_per_atom": 0.45, "mean_states_per_eV_per_atom_in_ranges_from_the_fermi_level": {"−1.5 to 0 eV": 0.13, "−0.3 to 0 eV": 0.43, "0 to 0.3 eV": 0.38, "0 to 1.5 eV": 2.53}, "shares_at_the_fermi_level_percent": {"La 5d": 76, "La 4f": 10, "Te 5p": 6, "Te 5s": 1, "the rest": 8}, "states_at_the_fermi_level_per_eV_per_atom_of_its_element": {"Ag 4d": 0.01, "La 5d": 0.85, "La 4f": 0.11, "Te 5s": 0.006, "Te 5p": 0.048}}, "ground_state": {"method": "r²SCAN+rVV10", "program": "our DFT code", "energy_above_hull_meV_per_atom": 119, "magnetic_order": "ferromagnetic", "kind_of_order_is_decided_in_this_method": false}, "notes_on_the_results": {"notes": ["Part of La 5d lies far down, among the s bands, which pull its lower mark down to −9.2 eV, and can pull its centre too, which comes out at −3.40 eV, so neither is given as a value.", "Within 1.5 eV of the Fermi level the density of states, per eV and atom and averaged over about 0.1 eV, is highest (10.76) at the upper end of that range. Unaveraged, it is under 0.002, as in a gap or a very light band, from about −1.82 to −0.82 eV.", "The remaining notes are on the crystal's structure and ground state.", "The magnetic order is undecided, since the lowest states are too close to rank with confidence. DFT often gives a metal weak moments that the real one lacks, so this one's may not be real."]}, "run_times": {"this_property": ["Our DFT code, r²SCAN+rVV10 single point with density of states, 2 runs (15 atoms, 9×9×9 k-mesh for the density of states, spin-polarised): 2.8 min (7×7×7 k-mesh) and 3.5 min (5×5×5 k-mesh) on 16 vCPUs."]}}